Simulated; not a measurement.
{"formula": "Cu4AuSb", "space_group": "F-43m", "property": "plasma frequency and Fermi velocity", "method": {"name": "r²SCAN", "program": "The DFT code and BoltzTraP2 26.3.1", "known_error": "In our tests on 28 metals, its plasma frequencies missed the measured ones by 13% in the median and were mostly too high, most of all in the magnets Fe and FeSn, at 1.7 and 2.6 times the measured."}, "notes": ["BoltzTraP2 interpolated the bands from 84 irreducible k-points. The sums over the Fermi surface are at 300 K, without spin–orbit coupling. The plasma frequency is Drude's, unscreened. All electrons are taken to have one mean free path λ, which isn't calculated. Correlations that make electrons heavier are left out."], "structure": {"cell": {"a": 7.01}, "sites": [["Cu", "16e", 0.6253, 0.6253, 0.6253], ["Au", "4a", 0, 0, 0], ["Sb", "4c", 0.25, 0.25, 0.25]], "relaxed_in": "r²SCAN", "starting_structure": "a calculated one from the Alexandria database"}, "values": {"plasma_frequency_eV": 5.58, "rms_fermi_velocity_1e5_m_per_s": 9.28, "resistivity_times_mean_free_path_1e-16_ohm_m2": 15.6}, "ground_state": {"method": "r²SCAN", "program": "dft", "energy_above_hull_meV_per_atom": 108, "magnetic_order": "none"}, "notes_on_the_results": {"notes": ["On their own k-mesh, these sums have 0.20 states per eV and atom at the Fermi level."]}, "run_times": {"this_property": ["r²SCAN single point with band energies, 3 runs (6 atoms, 8×8×8 k-mesh): from 13 s (bands at 45 k-points) to 61 s (bands at 320 k-points) on 4 vCPUs (Intel Xeon), summing to 96 s.", "BoltzTraP2, band interpolation and Boltzmann transport, 2 runs (6 atoms, 4 bands): 7 s (45 irreducible k-points) and 9 s (84 irreducible k-points) on 4 vCPUs (AMD EPYC).", "Together these used 7.5 vCPU-minutes."]}}